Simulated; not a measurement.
{"formula": "Ca2(SO3)(SO4)", "space_group": "P-1", "property": "Seebeck coefficient against doping and temperature", "of": {"carriers": "electrons"}, "method": {"name": "Boltzmann equation at a constant relaxation time, on r²SCAN's bands with spin–orbit coupling", "program": "The DFT code and BoltzTraP2 26.3.1", "known_error": "In our only tests with gaps over 1 eV in r²SCAN, on three oxides and TiCoSb, whose gaps reach 2.2 eV, it fell short of all 14 measured coefficients, typically by a third. Our checks add no k-points between the lines that a note describes, so a value can occasionally be off by several times what they show, above all where many bands cross near an edge, as in a supercell."}, "notes": ["Each mass is that of one parabolic band with as many electrons and the same conductivity or Seebeck coefficient.", "The values without an axis are for grains of all orientations side by side. In so low a symmetry the axes are the conductivity's principal ones, which are found anew at each doping and temperature.", "While one sign of carrier conducts, the coefficient depends on how the relaxation time changes with energy, and not on its length. The second set of values has scattering in proportion to the density of states, which in doped crystals missed measurements by more, nearly always falling short, and sometimes had the wrong sign.", "The highest power factor is sought among the dopings of 10¹⁷ to 10²¹ per cm³ that give the coefficient the carriers' own sign, and leave the Fermi level within 0.5 eV of the gap.", "Doping only moves the Fermi level in the static crystal's bands, which is crude at 10²¹ per cm³. Phonon drag and polarons are left out, and whether the crystal can be so doped or so heated isn't calculated.", "The remaining notes are on the crystal's structure and ground state.", "The gap in r²SCAN is typically 20 to 30% too narrow, by our tests."], "values": {"net_doping_per_cm3": [1e+18, 1e+19, 1e+20, 1e+21], "seebeck_coefficient_microvolt_per_K": {"300 K": [-637, -439, -247, -87], "600 K": [-722, -524, -327, -140], "900 K": [-763, -565, -367, -173]}, "seebeck_coefficient_with_scattering_by_density_of_states_microvolt_per_K": {"300 K": [-575, -378, -188, -47], "600 K": [-669, -470, -275, -99], "900 K": [-720, -521, -324, -136]}, "seebeck_coefficient_by_axis_microvolt_per_K": {"best conducting": {"300 K": [-638, -440, -248, -87], "600 K": [-720, -522, -325, -136], "900 K": [-758, -559, -361, -165]}, "second": {"300 K": [-638, -440, -248, -86], "600 K": [-724, -526, -329, -144], "900 K": [-767, -569, -371, -178]}, "third": {"300 K": [-629, -431, -242, -91], "600 K": [-723, -525, -329, -143], "900 K": [-769, -571, -373, -181]}}, "conductivity_over_relaxation_time_1e18_per_ohm_m_s": {"300 K": [0.013, 0.13, 1.3, 11], "600 K": [0.01, 0.1, 1.0, 8.7], "900 K": [0.0082, 0.082, 0.81, 7.2]}, "conductivity_over_relaxation_time_by_axis_1e18_per_ohm_m_s": {"best conducting": {"300 K": [0.019, 0.19, 1.8, 15], "600 K": [0.014, 0.14, 1.4, 12], "900 K": [0.011, 0.11, 1.1, 9.7]}, "second": {"300 K": [0.015, 0.15, 1.4, 11], "600 K": [0.012, 0.12, 1.1, 9.7], "900 K": [0.0093, 0.093, 0.92, 8.2]}, "third": {"300 K": [0.0068, 0.068, 0.64, 5.2], "600 K": [0.0051, 0.051, 0.5, 4.3], "900 K": [0.0042, 0.041, 0.41, 3.7]}}, "fermi_level_above_the_conduction_band_bottom_eV": {"300 K": [-0.13, -0.07, 0.0, 0.1], "600 K": [-0.32, -0.2, -0.08, 0.07], "900 K": [-0.53, -0.35, -0.17, 0.03]}, "conductivity_mass_in_electron_masses": {"300 K": [2.1, 2.1, 2.2, 2.7], "600 K": [2.7, 2.7, 2.8, 3.2], "900 K": [3.4, 3.4, 3.5, 3.9]}, "seebeck_mass_in_electron_masses": {"300 K": [3.0, 3.0, 3.1, 3.1], "600 K": [2.9, 2.9, 2.9, 2.8], "900 K": [2.7, 2.7, 2.7, 2.5]}, "highest_power_factor_over_relaxation_time_1e10_W_per_m_K2_s": {"300 K": 10, "600 K": 18, "900 K": 22}, "doping_at_that_power_factor_per_cm3": {"300 K": 4e+20, "600 K": 6e+20, "900 K": 9e+20}, "seebeck_coefficient_at_that_power_factor_microvolt_per_K": {"300 K": -150, "600 K": -176, "900 K": -185}, "gap_of_these_bands_eV": 5.21}, "structure": {"cell": {"a": 5.209, "b": 6.384, "c": 9.373, "alpha": 106.23, "beta": 96.15, "gamma": 102.79}, "sites": [["Ca", "2i", 0.16, 0.283, 0.4859], ["Ca", "2i", 0.1777, 0.2733, 0.9515], ["S", "2i", 0.3313, 0.773, 0.8159], ["S", "2i", 0.3492, 0.7367, 0.3063], ["O", "2i", 0.1266, 0.8808, 0.897], ["O", "2i", 0.1614, 0.6211, 0.6618], ["O", "2i", 0.181, 0.6123, 0.1568], ["O", "2i", 0.2103, 0.9045, 0.3854], ["O", "2i", 0.3786, 0.5841, 0.3972], ["O", "2i", 0.3948, 0.6117, 0.8994], ["O", "2i", 0.3761, 0.1563, 0.7067]], "relaxed_in": "r²SCAN", "starting_structure": "a calculated one from the Alexandria database"}, "ground_state": {"method": "r²SCAN", "program": "dft", "energy_above_hull_meV_per_atom": 96, "magnetic_order": "none"}, "notes_on_the_results": {"notes": ["The bands have a gap of 5.21 eV, against a gap of 5.21 eV without spin–orbit coupling.", "Within 0.3 eV of their bottom, the conduction bands have minima at a point near k = (0.36, −0.35, 0.31) (2 valleys), at Γ (one valley, 0.09 eV higher), at a point near k = (0.44, 0.25, −0.23) (2 valleys, 0.22 eV higher) and at the zone-boundary point k = (0.5, −0.5, 0) (one valley, 0.25 eV higher). Here k is in the reciprocal axes of the conventional cell. Valleys with a barrier of under 15 meV between them count as one. Where two bands cross, the interpolation can make the crossing look like a valley.", "The sums count the calculated bands' states within 1.2 eV of the band edges, with BoltzTraP2's limit on the Fermi function's argument (fd._FD_XMAX) set to 60. For the second set, our script finds the mean squared velocity at each energy in bins of 0.005 meV, on up to eight randomly shifted k-meshes.", "BoltzTraP2 interpolated the bands from 1,643 k-points that symmetry leaves distinct, and misses further points near the edges by about 1 meV. The crystal's lattice planes lie up to 8.9 Å apart, so each k-point near a band edge was put on a line of 16 across the zone, at right angles to those planes. As a check, the sums were repeated with lines of half as many, and with a Fourier series that is smoother from one line to the next, each time with other random shifts. That changes the given tables of Seebeck coefficients and conductivities by 1% or less, with a coefficient's size taken as at least 86 μV/K and at most 500."]}, "run_times": {"this_property": ["r²SCAN+SOC single point with band energies, 2 runs (22 atoms, 40 k-points): 62 s (bands at 71 k-points) and 2.2 min (bands at 216 k-points) on 16 vCPUs (Intel Xeon).", "r²SCAN+SOC single point with band energies, 6 runs (22 atoms, 40 k-points, bands at 233 k-points): 1.7 to 5.1 min each on 16 vCPUs (Intel Xeon), summing to 20 min.", "BoltzTraP2, band interpolation and Boltzmann transport, 3 runs (22 atoms, 10 bands): from 17 s (823 irreducible k-points) to 35 s (1,643 irreducible k-points) on 4 vCPUs (AMD EPYC), summing to 84 s.", "BoltzTraP2, band interpolation and search for valleys (22 atoms, 10 bands, 251 irreducible k-points): 2 s on 4 vCPUs (Intel Xeon).", "Together these used 6.4 vCPU-hours."]}}